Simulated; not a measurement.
{"formula": "Ra2CuO2Cl", "space_group": "R-3m", "property": "spin–orbit splittings at the band edges", "method": {"name": "r²SCAN with spin–orbit coupling", "program": "dft", "known_error": "In our tests on 11 semiconductors with no atom heavier than tellurium, r²SCAN's split-off energies were typically 5% under the measured ones (in Carrier and Wei, arXiv:cond-mat/0403409), while its gaps are usually too narrow, and its spin splittings have had only one test against measurement (Sakano et al., arXiv:1205.3005)."}, "notes": ["The bands, and so the gap, were made self-consistent with spin–orbit coupling, with no atom moved.", "The crystal has an inversion, which with time reversal keeps every level twofold, so no band's spins are split.", "Coordinates of k are in the reciprocal axes of the conventional cell.", "The remaining notes are on the crystal's structure and ground state.", "Nearly all the compounds of Ra from which the hull is built are copies of like elements' compounds, so a missing competing phase is likelier than usual.", "r²SCAN+rVV10 puts Cu's and Ag's filled d levels too high, so such a compound's gap is typically 0.8 to 1.5 eV too narrow, and can close."], "structure": {"cell": {"a": 4.407, "c": 28.557}, "sites": [["Ra", "6c", 0, 0, 0.2458], ["Cu", "3a", 0, 0, 0], ["O", "6c", 0, 0, 0.0625], ["Cl", "3b", 0, 0, 0.5]], "relaxed_in": "r²SCAN+rVV10", "starting_structure": "a calculated one, made by putting other elements into a structure from the Materials Project or the Crystallography Open Database, with its cell estimated from like compounds, by learned potentials and a fit to DFT's volumes"}, "values": {"r²SCAN_gap_without_the_coupling_eV": 2.31, "r²SCAN_gap_with_the_coupling_eV": 2.31, "valence_top_at": "zone-boundary point k = (0.5, 0, 0.5)", "conduction_bottom_at": "Γ", "valence_spin_splitting_meV": 0, "valence_spin_splitting_coefficient_α_eV_Å": 0, "conduction_spin_splitting_meV": 0, "conduction_spin_splitting_coefficient_α_eV_Å": 0}, "ground_state": {"method": "r²SCAN+rVV10", "program": "dft", "energy_above_hull_meV_per_atom": 0, "magnetic_order": "none"}, "notes_on_the_results": {"notes": ["Without the coupling, neither edge is a threefold level that lies clear of the other bands, so no split-off energy is given."]}, "run_times": {"this_property": ["r²SCAN single point, 2 runs (6 atoms): 6 s (50 k-points) and 17 s (338 k-points) on 4 vCPUs (Intel Xeon).", "r²SCAN single point with band energies, 2 runs (6 atoms, 50 k-points): 6 s (bands at 27 k-points) and 17 s (bands at 49 k-points) on 4 vCPUs (Intel Xeon).", "r²SCAN+SOC single point with band energies (6 atoms, 50 k-points, with a search for the band edges over many further k-points): 64 s on 16 vCPUs (Intel Xeon).", "Together these used 20 vCPU-minutes."]}}